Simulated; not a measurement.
{"formula": "BaAuSn3", "space_group": "I4mm", "property": "optical response and colour of a metal", "method": {"name": "r²SCAN", "program": "dft", "known_error": "In our tests on 21 metals, its reflectance near 633 nm missed the measured one by 4 percentage points in the median, but by 19 to 28 in copper, TiN and AuAl₂, and in an earlier test by 38 in VN."}, "notes": ["The spectrum is that of independent particles, without local fields or spin–orbit coupling. The free electrons' damping isn't calculated, but taken as 0.1 eV. The transitions between bands are smeared by 0.1 eV, and their lifetimes, which would smooth peaks and dips, are left out.", "A reflectance is a flat surface's at normal incidence, and the colour is that of its mirror reflection in daylight. They and ε are means over polarisations. The film is free-standing and has that mean ε, and the sunlight is AM1.5G. The sphere is far smaller than the wavelength, and a value for a range is a mean over photon energy.", "r²SCAN puts the filled d bands of Au too high, so any transitions from them begin too low, in a true metal by some tenths of an eV.", "The lowest plasmon is taken as the first energy at which ε₁ rises through zero with an ε₂ under 2, or under 5 if that zero is sharp. The strongest peak of energy loss can lie far higher. Over 8 eV ε₁ often grazes zero, so the plasmon can be many eV wide, and another zero could have counted. Its energy hasn't been tested against measurement."], "structure": {"cell": {"a": 5.059, "c": 11.176}, "sites": [["Ba", "2a", 0, 0, 0], ["Au", "2a", 0, 0, 0.355], ["Sn", "2a", 0, 0, 0.5995], ["Sn", "4b", 0, 0.5, 0.2482]], "relaxed_in": "r²SCAN", "starting_structure": "a measured one from the Crystallography Open Database"}, "values": {"unscreened_plasma_energy_of_free_electrons_eV": 4.5, "least_unscreened_plasma_energy_over_polarisations_eV": 2.16, "polarisation_of_plasmon_and_onset": "across c", "lowest_plasmon_eV": 11.06, "interband_onset_eV": null, "reflectance_percent": {"450 nm": 57, "550 nm": 58, "633 nm": 58, "650 nm": 57}, "permittivity_at_633_nm": {"ε1": 0.1, "ε2": 23}, "interband_ε2": {"0.5 eV": 41, "0.75 eV": 35, "1 eV": 32, "1.25 eV": 27, "1.5 eV": 28, "2 eV": 23, "3 eV": 17, "5 eV": 4.9}, "colour_CIELAB": {"L*": 81, "a*": 0, "b*": 0, "C*": 1}, "sunlight_absorbed_by_an_opaque_piece_percent": 39, "daylight_through_a_10_nm_film_percent": 21, "width_of_hyperbolic_range_eV": 0.0, "absorption_of_a_small_sphere_in_water_um2_per_um3": {"400 to 700 nm": 13, "700 to 1350 nm": 4.3}, "mean_interband_ε2_from_800_to_2500_nm": 32}, "ground_state": {"method": "r²SCAN", "program": "dft", "energy_above_hull_meV_per_atom": 0, "magnetic_order": "none"}, "notes_on_the_results": {"notes": ["The free electrons' plasma energy is 4.50 eV (5.3 across c and 2.2 along c). The plasmon is given for light polarised across c, where the crystal conducts best. With the transitions between bands, the lowest plasmon lies at 11.06 eV, where that polarisation's ε₁ rises through zero and ε₂, with the free electrons' part, is 0.71.", "For light polarised across c, the ε₂ of the transitions between bands is already over 1 at 0.3 eV, the lowest energy that is looked at, so no onset is given. A clear window, in which it stays under 1 just above the plasmon, is looked for only where the plasmon lies under 5 eV.", "At 633 nm, by axis, ε is −4.9 + 21i across c and 10 + 26i along c. Depending on the polarisation, it reflects 59% across c and 54% along c, a contrast of 5 points.", "The absorption of a small sphere of it in water has no strong, clear peak between 0.5 and 5 eV, but rises to 110 μm² per μm³ by 5 eV. The sphere's plasmon needs ε₁ near −3.5 and a small ε₂.", "From 0.38 eV to 2.72 eV, ε₁ is negative for one polarisation and positive for another. But to count as hyperbolic it has to be larger in size than ε₂ in both, and no such range is 0.05 eV wide. Within that stretch it comes nearest at 0.51 eV, where ε is −72 + 76i across c and 14 + 15i along c."]}, "run_times": {"this_property": ["r²SCAN single point with independent-particle optics (5 atoms, 400 k-points, 45 empty bands): 6.0 min on 4 vCPUs (AMD EPYC)."]}}